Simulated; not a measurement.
{"formula": "MnAg2Au9", "space_group": "P4/mmm", "property": "relaxed structure and formation energy", "method": {"name": "r²SCAN", "program": "dft", "known_error": "On magnetic metals in our tests, it missed measured formation enthalpies by 0.08 eV per atom and volumes by 2% on average. Its competing phases and elements may have used any of our builds. Put on one zero, their energies agreed within 0.13 meV per atom in nine of ten, but about one magnetic run in fifty ended in another state."}, "notes": ["A learned potential took the relaxation's first steps, and DFT finished it. No distortion of lower symmetry was looked for, except any that an order of spins or orbitals brings, so the crystal may be unstable against one.", "The values with spin–orbit coupling rest on a further run, with no atom moved and the spins started along c. All the others leave it out.", "The hull is built from a list of measured and predicted phases of these elements, in the same method. Most of those were relaxed by a learned potential and then loosely by DFT, which in a few left the potential's cell as it was.", "In our tests the cohesive energies of 22 transition metals missed by 0.4 eV per atom on average, and a compound carries its elements' errors in proportion.", "The states at the Fermi level are averaged over about 0.1 eV.", "A label such as Au1 counts that element's sites, in the structure's order.", "The formation energy is relative to antiferromagnetic δ-Mn (lower in r²SCAN than its usual form), fcc Ag and fcc Au.", "Our list of phases has no other structure of this formula, so none was compared.", "r²SCAN can give a metal moments that are too large, or that the real one lacks, and can choose the wrong order."], "caution": "Some of these results are doubtful; see the notes after them.", "structure": {"cell": {"a": 4.121, "c": 12.221}, "sites": [["Mn", "1a", 0, 0, 0], ["Ag", "2g", 0, 0, 0.3327], ["Au", "1c", 0.5, 0.5, 0], ["Au", "2e", 0, 0.5, 0.5], ["Au", "2h", 0.5, 0.5, 0.332], ["Au", "4i", 0, 0.5, 0.1628]], "relaxed_in": "r²SCAN", "before_relaxation": {"source": "a calculated one from the Alexandria database", "space_group": "P4/mmm", "cell": {"a": 4.138, "c": 12.473}, "sites": [["Mn", "1a", 0, 0, 0], ["Ag", "2g", 0, 0, 0.3322], ["Au", "1c", 0.5, 0.5, 0], ["Au", "2e", 0, 0.5, 0.5], ["Au", "2h", 0.5, 0.5, 0.3316], ["Au", "4i", 0, 0.5, 0.1618]]}}, "values": {"formation_energy_eV_per_atom": -0.111, "energy_above_hull_meV_per_atom": 9, "cohesive_energy_eV_per_atom": 3.42, "band_gap_eV": 0.0, "states_at_fermi_level_per_eV_per_atom": 0.3, "unenhanced_sommerfeld_coefficient_mJ_per_K2_per_mol_of_atoms": 0.7, "density_g_per_cm3": 16.35, "volume_Å3_per_atom": 17.3, "magnetic_order": "antiferromagnetic", "kind_of_order_is_decided_in_this_method": true, "net_moment_μB_per_formula_unit": 0.0, "formation_energy_with_spin_orbit_eV_per_atom": -0.114, "band_gap_with_spin_orbit_eV": 0.0, "states_at_fermi_level_with_spin_orbit_per_eV_per_atom": 0.31, "dimensions_of_bonding": 3, "is_polar": false, "nearest_neighbours_Å": {"Au–Au": 2.86, "Mn–Au": 2.86, "Ag–Au": 2.9}, "neighbours": {"Mn": "12 Au (8 at 2.86 and 4 at 2.91 Å) [cuboctahedron]", "Ag": "12 Au (4 at 2.90, 4 at 2.91 and 4 at 2.93 Å) [cuboctahedron]", "Au1": "8 Au at 2.86 Å and 4 Mn at 2.91 Å [cuboctahedron]", "Au2": "4 Ag at 2.90 Å and 8 Au at 2.91 Å [cuboctahedron]", "Au3": "8 Au (4 at 2.91 and 4 at 2.92 Å) and 4 Ag at 2.91 Å [cuboctahedron]", "Au4": "2 Mn at 2.86 Å, 8 Au (2 at 2.86, 4 at 2.91 and 2 at 2.92 Å) and 2 Ag at 2.93 Å [cuboctahedron]"}, "lowest_mixture_of_other_formulas": [{"formula": "AgAu3", "space_group": "Pm-3m", "share_of_atoms": 0.444, "formation_energy_eV_per_atom": -0.06, "structure_is_from": "the Materials Project"}, {"formula": "MnAu4", "space_group": "I4/m", "share_of_atoms": 0.417, "formation_energy_eV_per_atom": -0.199, "structure_is_from": "the Materials Project"}, {"formula": "Ag2Au3", "space_group": "P4/m", "share_of_atoms": 0.139, "formation_energy_eV_per_atom": -0.071, "structure_is_from": "OQMD"}], "energy_above_that_mixture_meV_per_atom": 9}, "notes_on_the_results": {"notes": ["In its magnetic order, a distortion strains the crystal by up to 0.3%, which is averaged out in the structure that is given."]}, "run_times": {"relaxation_and_ground_state": ["The learned potential PET-OMat, first guess at the structure, which DFT may not use (12 atoms): 7 s on 4 vCPUs (Intel Xeon).", "r²SCAN single point, 2 runs (12 atoms, spin-polarised): 14 s (144 k-points, light settings) and 15 s (50 k-points) on 4 vCPUs (AMD EPYC).", "r²SCAN single point, 8 runs (spin-polarised): from 14 s (24 atoms, 72 k-points, light settings) to 62 s (24 atoms, 240 k-points) on 16 vCPUs (AMD EPYC), summing to 3.0 min.", "r²SCAN relaxation, 3 runs (spin-polarised): from 16 s (12 atoms, 243 k-points, 5 steps) to 76 s (24 atoms, 240 k-points, 4 steps) on 16 vCPUs (AMD EPYC), summing to 1.9 min.", "r²SCAN single point with band energies (24 atoms, 240 k-points, bands at 105 k-points, spin-polarised): 1.8 min on 16 vCPUs (AMD EPYC).", "r²SCAN single point with density of states (24 atoms, 56 k-points, 448-point k-mesh for the density of states, spin-polarised): 56 s on 16 vCPUs (AMD EPYC).", "r²SCAN+SOC single point with density of states (24 atoms, 56 k-points, 448-point k-mesh for the density of states): 3.0 min on 16 vCPUs (AMD EPYC).", "Together these used 2.9 vCPU-hours."]}}